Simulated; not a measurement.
{"formula": "Ag6GeO4(SO4)", "space_group": "I4_1/amd", "property": "phonon spectrum", "method": {"name": "harmonic phonons by finite displacements in r²SCAN", "program": "The DFT code for the forces and phonopy 4.13 for the interpolation, with our own scripts for the force constants and sums", "known_error": "In our tests on crystals that r²SCAN makes metals without moments, the entropy at 298 K was typically 2% from the measured one and at worst 13% too low (13 crystals), the highest optical frequency at Γ, without any longitudinal shift, typically 4% and at worst 14% (14), and the zone's boundary wasn't tested."}, "notes": ["The force constants are from frozen waves at 4 distinct wavevectors, on a superlattice that is at least 13 Å across. The softest waves were calculated again with more k-points.", "The electrons are smeared by 0.15 eV, which weakens any anomaly that comes from the Fermi surface.", "The sums over the modes are given whether or not the crystal survives to each temperature, and leave out anharmonicity, thermal expansion and the electrons' part.", "The k-points can move a metal's low modes far: in our tests a denser mesh raised one by half in one metal, and made a large imaginary one real in another.", "An instability that the Fermi surface causes between the calculated wavevectors could be missed, as could a weak one to a uniform strain.", "The Debye temperature is that of a Debye spectrum with the same mean frequency, and can lie far from the usual one, which rests on the sound waves.", "The dispersion's lines are in the reciprocal axes of the conventional cell, and run from Γ up to the wave that doubles the primitive cell. A point with * is interpolated, which is least sure for the lowest branches, and can make a real mode imaginary. Only the lowest and the highest modes are listed, and … stands for the rest.", "Wavevectors q are in the reciprocal axes of the conventional cell.", "The remaining notes are on the crystal's structure and ground state.", "r²SCAN puts Cu's and Ag's filled d levels too high, so such a compound's gap is typically 0.8 to 1.5 eV too narrow, and can close."], "caution": "Some of these results are doubtful; see the notes after them.", "structure": {"origin_choice": 2, "cell": {"a": 6.981, "c": 18.301}, "sites": [["Ag", "8e", 0, 0.25, 0.1077], ["Ag", "16f", 0.2098, 0, 0], ["Ge", "4a", 0, 0.75, 0.125], ["S", "4b", 0, 0.25, 0.375], ["O", "16h", 0, 0.0412, 0.8209], ["O", "16h", 0, 0.0758, 0.4217]], "relaxed_in": "r²SCAN", "starting_structure": "a measured one from the Crystallography Open Database"}, "values": {"has_imaginary_modes": false, "highest_frequency_cm-1": 1086, "optical_frequencies_at_gamma_cm-1": [44, 56, 56, 60, 60, 61, 61, 65, 65, 65, 67, 69, 69, 70, 76, 76, 79, 80, 87, 87, 91, 92, 93, 93, 93, 98, 109, 109, 111, 111, 118, 118, 128, 128, 130, 130, 130, 132, 146, 154, 154, 156, 156, 157, 171, 174, 174, 181, 181, 191, 248, 265, 284, 284, 319, 319, 361, 362, 372, 385, 386, 400, 425, 425, 441, 442, 449, 454, 454, 468, 474, 585, 589, 594, 594, 595, 595, 694, 694, 704, 705, 705, 707, 717, 723, 963, 966, 1056, 1058, 1058, 1076, 1076, 1079], "frequencies_at_zone_boundary_cm-1": {"q = (0, 0, 1)": [32, 32, 38, 38, 53, 53, 54, 54, 62, 62, 64, 64, 68, 68, 69, 69, 70, 70, 72, 72, 83, 83, 85, 85, 90, 90, 100, 100, 104, 104, 112, 112, 122, 122, 126, 126, 129, 129, 130, 130, 141, 141, 151, 151, 158, 158, 163, 163, 176, 176, 176, 176, 226, 226, 261, 261, 303, 303, 341, 341, 366, 366, 394, 394, 419, 419, 436, 436, 442, 442, 455, 455, 470, 470, 589, 589, 593, 593, 596, 596, 694, 694, 705, 705, 708, 708, 721, 721, 964, 964, 1057, 1057, 1073, 1073, 1077, 1077], "q = (1/2, 0, 1/2)": [38, 43, 48, 49, 50, 51, 55, 57, 57, 62, 64, 65, 66, 70, 70, 76, 76, 80, 82, 82, 83, 84, 87, 87, 91, 92, 94, 98, 102, 104, 112, 113, 116, 117, 118, 120, 126, 129, 130, 130, 131, 146, 148, 156, 163, 164, 166, 174, 175, 177, 179, 180, 209, 235, 271, 280, 281, 319, 334, 366, 371, 372, 381, 384, 410, 415, 436, 438, 448, 449, 451, 453, 469, 471, 586, 587, 593, 595, 595, 600, 698, 700, 700, 704, 705, 709, 719, 721, 963, 965, 1056, 1058, 1065, 1075, 1081, 1086], "q = (1/2, 1/2, 0)": [46, 46, 54, 54, 57, 57, 58, 58, 62, 62, 65, 65, 67, 67, 71, 71, 80, 80, 82, 82, 83, 83, 85, 85, 88, 88, 90, 90, 101, 101, 102, 102, 106, 106, 113, 113, 118, 118, 130, 130, 139, 139, 151, 151, 155, 155, 176, 176, 182, 182, 186, 186, 223, 223, 288, 288, 306, 306, 359, 359, 372, 372, 373, 373, 423, 423, 441, 441, 443, 443, 444, 444, 469, 469, 586, 586, 596, 596, 596, 596, 701, 701, 703, 703, 704, 704, 719, 719, 964, 964, 1056, 1056, 1073, 1073, 1078, 1078]}, "dispersion_cm-1": {"(ζ, 0, 0)": {"ζ = 0": [0, 0, 0, 44, 56, 56, 61, 61, 61, 61, 65, 65, 65, 67, 69, 69, 70, 76, 76, 79, 80, 87, 87, "…", 966, 1056, 1058, 1058, 1076, 1076, 1079], "ζ = 1/2*": [37, 42, 46, 48, 49, 52, 54, 58, 62, 63, 64, 64, 65, 69, 72, "…", 1058, 1066, 1075, 1081, 1086], "ζ = 1": [32, 32, 38, 38, 53, 53, 54, 54, 62, 62, 64, 64, 68, 68, 69, 69, 70, 70, 72, 72, 83, 83, 85, 85, 90, 90, 100, 100, 104, 104, "…", 721, 721, 964, 964, 1057, 1057, 1073, 1073, 1077, 1077]}, "(ζ, ζ, 0)": {"ζ = 0": [0, 0, 0, 44, 56, 56, 61, 61, 61, 61, 65, 65, 65, 67, 69, 69, 70, 76, 76, 79, 80, 87, 87, "…", 966, 1056, 1058, 1058, 1076, 1076, 1079], "ζ = 1/4*": [26, 33, 52, 52, 53, 58, 58, 59, 60, 62, 62, 64, 67, 69, 72, "…", 1058, 1066, 1077, 1078, 1079], "ζ = 1/2": [46, 46, 54, 54, 57, 57, 58, 58, 62, 62, 65, 65, 67, 67, 71, 71, 80, 80, 82, 82, 83, 83, 85, 85, 88, 88, 90, 90, 101, 101, "…", 719, 719, 964, 964, 1056, 1056, 1073, 1073, 1078, 1078]}, "(0, 0, ζ)": {"ζ = 0": [0, 0, 0, 44, 56, 56, 61, 61, 61, 61, 65, 65, 65, 67, 69, 69, 70, 76, 76, 79, 80, 87, 87, "…", 966, 1056, 1058, 1058, 1076, 1076, 1079], "ζ = 1/2*": [18, 18, 35, 46, 50, 50, 56, 56, 60, 64, 64, 66, 66, 68, 69, 70, 70, 72, 74, 78, 83, "…", 965, 1058, 1058, 1062, 1076, 1076, 1079], "ζ = 1": [32, 32, 38, 38, 53, 53, 54, 54, 62, 62, 64, 64, 68, 68, 69, 69, 70, 70, 72, 72, 83, 83, 85, 85, 90, 90, 100, 100, 104, 104, "…", 721, 721, 964, 964, 1057, 1057, 1073, 1073, 1077, 1077]}}, "density_of_states": {"bin_width_cm-1": 100, "percent_of_modes": [29, 25, 5, 8, 10, 6, 2, 7, 0, 2, 6]}, "mean_frequency_cm-1": 324, "mean_frequency_by_element_cm-1": {"Ag": 99, "Ge": 278, "S": 648, "O": 458}, "debye_temperature_of_the_mean_frequency_K": 621, "widest_gap_cm-1": 240, "branch_groups": [{"branches": 54, "range_cm-1": [0, 248], "kinetic_energy_percent": {"Ag": 64, "O": 24}}, {"branches": 18, "range_cm-1": [259, 458], "kinetic_energy_percent": {"O": 89}}, {"branches": 2, "range_cm-1": [465, 474], "kinetic_energy_percent": {"O": 98}}, {"branches": 6, "range_cm-1": [585, 601], "kinetic_energy_percent": {"O": 77, "S": 23}}, {"branches": 6, "range_cm-1": [694, 709], "kinetic_energy_percent": {"O": 82, "Ge": 18}}, {"branches": 2, "range_cm-1": [717, 723], "kinetic_energy_percent": {"O": 99}}, {"branches": 2, "range_cm-1": [963, 966], "kinetic_energy_percent": {"O": 100}}, {"branches": 6, "range_cm-1": [1054, 1086], "kinetic_energy_percent": {"O": 56, "S": 44}}], "zero_point_energy_meV_per_atom": 60.2, "vibrational_free_energy_meV_per_atom": {"50 K": 60, "100 K": 55, "200 K": 38, "298 K": 13, "600 K": -101, "1000 K": -308}, "vibrational_entropy_J_per_K_mol_atoms": {"50 K": 4.3, "100 K": 11.1, "200 K": 21.1, "298 K": 28.4, "600 K": 43.4, "1000 K": 55.5}, "isochoric_heat_capacity_J_per_K_mol_atoms": {"50 K": 7.3, "100 K": 12.1, "200 K": 16.9, "298 K": 19.6, "600 K": 23.0, "1000 K": 24.2}, "isochoric_specific_heat_at_298_K_J_per_g_K": 0.356, "mean_on_site_force_constant_N_per_m": {"Ag": 90, "Ge": 528, "S": 1112, "O": 273}, "rms_displacement_along_one_axis_at_298_K_Å": {"Ag": 0.117, "Ge": 0.088, "S": 0.095, "O": 0.122}, "rms_displacement_along_one_axis_at_0_K_Å": {"Ag": 0.045, "Ge": 0.038, "S": 0.045, "O": 0.064}, "rms_displacement_by_axis_at_298_K_Å": {"Ag": {"c": 0.115, "perpendicular to c": 0.118}, "Ge": {"c": 0.088, "perpendicular to c": 0.088}, "S": {"c": 0.1, "perpendicular to c": 0.092}, "O": {"c": 0.128, "perpendicular to c": 0.119}}}, "ground_state": {"method": "r²SCAN", "program": "dft", "energy_above_hull_meV_per_atom": 0, "magnetic_order": "none"}, "notes_on_the_results": {"notes": ["The zone's boundary is listed only where a wave doubles the cell. The softest mode there has 71% of its kinetic energy on Ag, 17% on O and 10% on Ge, and moves the atoms mostly perpendicular to c.", "It's calculated as a metal, without LO–TO splitting, so if the real crystal has a gap, the top of each band of modes may be too low."]}, "run_times": {"this_property": ["r²SCAN single point (32 atoms, 256 k-points): 3.7 min on 4 vCPUs (Intel Xeon).", "r²SCAN single point, 25 runs: from 6 s (32 atoms, 256 k-points) to 19 s (64 atoms, 256 k-points) on one H100 GPU, summing to 4.3 min.", "r²SCAN single point, 51 runs: from 48 s (32 atoms, 512 k-points) to 29 min (64 atoms, 256 k-points) on 16 vCPUs, summing to 5.4 h.", "phonopy, phonon spectrum and thermal properties from given force constants (32 atoms): 3 s on 4 vCPUs (AMD EPYC).", "phonopy, phonon density of states from given force constants (32 atoms): 2 s on 4 vCPUs (AMD EPYC).", "phonopy, phonon dispersion from given force constants (32 atoms): 2 s on 4 vCPUs (AMD EPYC).", "Together these used 87 vCPU-hours and 4.3 min of an H100."]}}